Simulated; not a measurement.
{"formula": "AgCuIn2S4", "space_group": "I-42m", "property": "point defect", "of": {"defect": "Ho on Ag's site"}, "method": {"name": "HSE06 supercell at one k-point, with the atoms held where r²SCAN left them after a search in PBEsol, and corrected for its size, with the 4f electrons of Ho held in the core, as many as Ho³⁺ has", "program": "VASP 6.6.1, with our DFT code for the band gap and the permittivities, and pydefect 0.10.1 for the correction", "known_error": "This sort of defect wasn't checked systematically, but donors' levels deeper than 0.1 eV were 0.3 eV from measured ones on average, and anion vacancies' 0.5 eV; any level at which the 4f shell of Ho gains or loses an electron is missing, and so is any charge that needs one."}, "notes": ["Only the nearest neighbours are listed, so longer bonds may be left out.", "A shallow level's depth isn't the hybrid's own, since the model takes its mass and permittivity from the study in r²SCAN.", "The remaining notes are on the crystal's structure and ground state.", "r²SCAN puts Cu's and Ag's filled d levels too high, so such a compound's gap is typically 0.6 to 1.1 eV too narrow, and can close."], "caution": "Some of these results are doubtful; see the notes after them.", "structure": {"cell": {"a": 5.681, "c": 11.296}, "sites": [["Ag", "2a", 0, 0, 0], ["Cu", "2b", 0, 0, 0.5], ["In", "4d", 0, 0.5, 0.25], ["S", "8i", 0.2316, 0.2316, 0.3803]], "relaxed_in": "r²SCAN", "starting_structure": "a calculated one from the Alexandria database"}, "values": {"host_band_gap_eV": 1.08, "stable_charges": [2, 1, 0], "further_charges_may_be_stable": true, "transition_levels": [{"charges": "+2/+1", "above_valence_band_eV": 1.02, "below_conduction_band_eV": 0.06, "kind": "shallow donor"}, {"charges": "+1/0", "above_valence_band_eV": 1.07, "below_conduction_band_eV": 0.01, "kind": "shallow donor"}]}, "ground_state": {"method": "r²SCAN", "program": "our DFT code", "energy_above_hull_meV_per_atom": 6, "magnetic_order": "none"}, "notes_on_the_results": {"notes": ["Charges from +2 to 0 were calculated, in a supercell of 48 atoms whose images lie 10.6 Å apart. There, at one mean-value k-point, away from Γ, VASP relaxed ten defect structures with PBEsol, and then, with r²SCAN, the best at each charge that the defect held. A relaxation stops, often at its first step in the second functional, once it is predicted to gain under 4 meV more in the first or 8 meV in the second, and that gain is counted. One that runs out of steps may have up to 50 meV left. The size correction (after Kumagai and Oba) uses a static permittivity of 9.9 to 11.2 by axis, from our DFT code's perturbation theory with r²SCAN. That functional gives this crystal a direct gap of only 0.31 eV, so the permittivity is a rough one, from a coarse k-mesh that avoids the points of high symmetry.", "VASP then ran HSE06 on two of the defect's structures and on the perfect cell, with the atoms held. Those are the states that were stable in r²SCAN or might become so, and the hybrid hasn't tested any other charge. The valence-band top is the perfect cell's highest level, moved by r²SCAN's step from its k-point to the true top, and the gap of 1.1 eV is HSE06's by our DFT code.", "As the Fermi level rises through the gap, the defect's charge goes from +2 to +1, then 0. (+2/+1) is shallow: no deeper state of its electron was found, and a hydrogen-like model with a calculated band mass of 0.12 free-electron masses binds it by roughly 0.058 eV. (+1/0) is shallow: no deeper state of its electron was found, and a hydrogen-like model with a calculated band mass of 0.12 free-electron masses binds it by roughly 0.014 eV. No negative state was found to be stable in the gap.", "Counting from the valence-band top, the study from r²SCAN's energies, in the same gap, has (+2/+1) shallow, about 0.058 eV from the conduction-band bottom by a hydrogen-like model; (+1/0) shallow, about 0.014 eV from the conduction-band bottom by a hydrogen-like model.", "At a charge of +2, it has 4 S at 2.61 Å, where Ag had 4 S at 2.55 Å.", "In HSE06 some of the charge is in a band at a charge of +1, so that state is left out.", "The 4f electrons of Ho are held in the core, so any band edge, level or trapping that they would bring is left out. No run was made at a negative charge, since the search stops where PBEsol shows no level of the defect's own for more electrons, so such a state isn't ruled out.", "These further numbers aren't settled. A state at a charge of +1 isn't counted, since some of the charge is in a band. If it is counted, then by HSE06's own states, at +2 and +1, (+2/+1) lies 0.39 eV inside the conduction band. The energy of so spread an electron depends on the cell. At its one k-point, the perfect crystal's lowest empty level lies 1.00 eV above the conduction-band bottom, and the electron gains up to 0.12 eV by exchange with itself."]}, "run_times": {"this_property": ["Our DFT code, r²SCAN single point (8 atoms, 75 k-points): 7 s on 4 vCPUs (AMD EPYC).", "Our DFT code, HSE06 single point (8 atoms, 75 k-points): 29 s on 16 vCPUs (AMD EPYC).", "Our DFT code, r²SCAN single point with band energies (8 atoms, 5×5×5 k-mesh, bands at 4 k-points): 8 s on 4 vCPUs (AMD EPYC).", "Our DFT code, r²SCAN DFPT permittivity and Born charges with their ground state (8 atoms, 75 k-points): 9.4 min on 4 vCPUs (AMD EPYC).", "Our DFT code, r²SCAN DFPT Γ-point phonons with their ground state (8 atoms, 75 k-points): 7.6 min on 16 vCPUs (AMD EPYC).", "pydefect, finite-size charge corrections, 10 runs: 2 to 3 s each on 4 vCPUs, summing to 23 s.", "Its runs, timed or not, include those on the perfect crystal, and the semilocal search for the defect's structures."]}}